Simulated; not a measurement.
{"formula": "LuNi0.25Co0.75O3", "space_group": "Pnma", "property": "random alloy", "of": {"alloy": "LuNi1-xCoxO3", "x": 0.75}, "method": {"name": "r²SCAN+U (U = 2.3 eV on Co and 2.4 eV on Ni) on a special quasirandom cell of 80 atoms, at 0 K and without the entropy of mixing; the gap is HSE06's without spin–orbit coupling, from that cell's highest filled level to its lowest empty one", "program": "The DFT code, and icet 4.0 for the arrangement", "known_error": "In our tests on 44 magnetic insulators of 3d metals, HSE06 missed the measured gap, mostly an edge of absorption, by 0.7 eV on average, and was usually too wide."}, "notes": ["The gap is that of one small arrangement, whose outermost levels may lie on a few atoms, so it can differ in a larger cell.", "In our tests two codes' mixing energies differed by up to 1.3 meV per atom, which here would be 0.03 eV in the interaction parameter.", "HSE06 can hold up the moments of an open d shell, and open a false gap in a compound that is really a metal, or make a real gap far too wide.", "r²SCAN+U can choose the wrong magnetic order for an end member, or give one to a crystal that really has none.", "The cell holds only 4 Ni atoms, so it is a rough stand-in for a random alloy.", "The distances are means over each shared site's 6 nearest atoms.", "The formation energy is relative to hcp Lu (ferromagnetic in r²SCAN, unlike the real metal; the moments lower that metal by about 25 meV per Lu atom), Co's fitted energy, Ni's fitted energy and O₂'s fitted energy."], "caution": "Some of these results are doubtful; see the notes after them.", "structure": {"cell": {"a": 5.452, "b": 7.28, "c": 5.09}, "sites": [["Lu", "4c", 0.0769, 0.25, 0.478], [{"Ni": 0.25, "Co": 0.75}, "4a", 0, 0, 0], ["O", "4c", 0.4648, 0.25, 0.6111], ["O", "8d", 0.1947, 0.5546, 0.6895]], "relaxed_in": "r²SCAN+U", "starting_structure": "one between the relaxed LuNiO3 and LuCoO3, both begun in the structure of LuNiO3, which is a measured one from the Crystallography Open Database"}, "values": {"band_gap_eV": 1.16, "mixing_energy_meV_per_atom": 2.5, "interaction_parameter_eV_per_shared_site": 0.067, "formation_energy_eV_per_atom": -2.544, "net_spin_moment_μB_per_atom": 0.05, "mean_sizes_of_spin_moments_in_atomic_spheres_μB": {"Ni": 1.12}, "density_g_per_cm3": 9.27, "volume_Å3_per_atom": 10.1, "volume_above_vegards_law_percent": 0.7, "mean_nearest_neighbour_distances_Å": {"Ni–O": 1.96, "Co–O": 1.94}}, "ground_state": {"method": "r²SCAN+U", "program": "dft", "energy_above_hull_meV_per_atom": 16}, "notes_on_the_results": {"notes": ["Those differ slightly, which adds to the error of any difference between the runs, and can by itself fail a check.", "Among measured and predicted phases the hull is of Co3O4 (Fd-3m), Lu2O3 (Ia-3), LuNiO3 (P2_1/c) and Lu2O2(O2) (C2/m), and lies 13 meV per atom below the end members in this structure, from which the mixing energy is taken.", "The cell's spins were started in the ferromagnetic order that was found for LuNiO3, with its ions' orbitals filled as in the end members. No other start was tried, so a lower state may exist, and a real alloy's spins may be disordered. The mixing energy is taken from each end member's own lowest state, which for LuCoO3 has no moments.", "The structure is the supercell's average, in LuNiO3's symmetry, and the atoms lie up to 0.07 Å from its sites. A learned potential took the relaxation's first steps, and DFT finished it."]}, "run_times": {"this_property": ["r²SCAN+U single point, 21 runs (20 atoms): from 13 s (24 k-points, spin-polarised, light settings) to 46 s (48 k-points, spin-polarised) on 4 vCPUs (AMD EPYC), summing to 10 min.", "r²SCAN+U single point, 22 runs (spin-polarised): from 13 s (20 atoms, 96 k-points, light settings) to 87 s (40 atoms, 96 k-points) on 16 vCPUs (AMD EPYC), summing to 14 min.", "r²SCAN+U search for the lowest filling of the orbitals, 9 runs (20 atoms, spin-polarised, light settings): from 22 s (12 k-points) to 17 min (18 k-points) on 4 vCPUs (AMD EPYC), summing to 67 min.", "r²SCAN+U relaxation, 8 runs (spin-polarised): from 15 s (20 atoms, 54 k-points, 6 steps) to 3.6 min (40 atoms, 48 k-points, 12 steps) on 16 vCPUs (AMD EPYC), summing to 9.7 min.", "r²SCAN+U single point, 6 runs (spin-polarised, light settings): from 31 s (20 atoms, 96 k-points) to 2.2 min (40 atoms, 48 k-points) on 16 vCPUs (AMD EPYC), summing to 7.6 min.", "r²SCAN+U single point, 4 runs (20 atoms, 54 k-points, spin-polarised): 75 s to 2.4 min each on 4 vCPUs (AMD EPYC), summing to 7.0 min.", "r²SCAN+U single point with band energies, 3 runs (20 atoms, 192 k-points, spin-polarised): from 26 s (bands at 15 k-points) to 43 s (bands at 201 k-points) on 16 vCPUs (AMD EPYC), summing to 1.8 min.", "The learned potential PET-OMat, first guess at the structure, which DFT may not use (20 atoms): 19 s on 4 vCPUs (Intel Xeon).", "r²SCAN+U single point, 21 runs (20 atoms): from 9 s (54 k-points, light settings) to 1.8 min (54 k-points, spin-polarised) on 4 vCPUs (AMD EPYC), summing to 17 min.", "r²SCAN+U single point, 26 runs (spin-polarised): from 12 s (20 atoms, 144 k-points, light settings) to 16 min (80 atoms, 48 k-points) on 16 vCPUs (AMD EPYC), summing to 32 min.", "r²SCAN+U relaxation, 11 runs: from 15 s (20 atoms, 48 k-points, 7 steps) to 14 min (80 atoms, 3×3×3 k-mesh, spin-polarised, 5 steps) on 16 vCPUs (AMD EPYC), summing to 25 min.", "r²SCAN+U single point with band energies, 5 runs: from 15 s (20 atoms, 200 k-points, bands at 81 k-points) to 26 min (80 atoms, 48 k-points, bands at 37 k-points, spin-polarised) on 16 vCPUs (AMD EPYC), summing to 66 min.", "r²SCAN+U single point with band energies (20 atoms, 200 k-points, bands at 7 k-points): 26 s on 4 vCPUs (AMD EPYC).", "The learned potential PET-OMat, relaxations of the shaken end members, with the choice of their supercell (80 atoms): 34 s on 4 vCPUs (AMD EPYC).", "icet and the learned potential PET-OMat, search for a special quasirandom structure, and its relaxation to start DFT from (80 atoms): 34 s on 4 vCPUs (AMD EPYC).", "r²SCAN+U relaxation, unconverged, 2 runs (80 atoms, 3×3×3 k-mesh, spin-polarised): 31 min (6 steps) and 34 min (7 steps) on 16 vCPUs (AMD EPYC).", "HSE06 single point with band energies (80 atoms, 8 k-points, bands at 2 k-points, spin-polarised): 14 min on 32 vCPUs (AMD EPYC).", "Together these used 74 vCPU-hours.", "Its runs, timed or not, include those on its pure end members."]}}